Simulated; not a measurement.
{"material": "amorphous Co₇₀B₁₅Fe₁₀Zr₅", "nominal_atomic_percent": {"B": 15.0, "Co": 70.0, "Fe": 10.0, "Zr": 5.0}, "how_its_cells_were_made": "The learned potential PET-OMat-S 1.0 cooled 4 melts of about 100 atoms (starting temperature 2600 to 3200 K) at 70 to 88 K/ps, with its pressure corrected to DFT's, to 45% of their starting temperature, and then to 300 K in a few ps. VASP, in r²SCAN at one k-point, with collinear spin from a ferromagnetic start, then relaxed each glass's atoms and volume at 0 K. So fast a quench leaves more disorder than a real glass has, and the composition may really crystallise or unmix.", "cell": "Number 4 of 4. One cell's values scatter about the glass's.", "atoms_in_the_cell": {"B": 15, "Co": 71, "Fe": 10, "Zr": 5}, "structure": {"method": "A learned potential's quench, relaxed in r²SCAN by VASP.", "cubic_cell_side_angstrom": 10.277, "positions_angstrom": {"B": [[3.61, 0.75, 5.72], [0.7, 1.29, 6.93], [5.58, 9.2, 0.76], [2.76, 4.99, 3.42], [4.28, 7.73, 3.92], [10.25, 3.54, 9.56], [7.34, 1.9, 8.37], [4.06, 4.74, 9.02], [1.59, 6.31, 4.29], [7.26, 4.54, 10.16], [1.19, 8.31, 7.23], [5.58, 1.76, 8.16], [8.52, 4.13, 3.95], [6.67, 8.96, 5.6], [6.19, 2.13, 2.69]], "Co": [[7.24, 3.89, 2.04], [2.38, 0.25, 4.01], [9.21, 9.62, 3.25], [2.01, 6.98, 8.63], [6.92, 8.2, 9.84], [4.85, 7.39, 1.07], [8.28, 4.1, 5.99], [2.01, 10.03, 6.33], [4.37, 1.49, 3.94], [5.73, 6.24, 9.25], [5.67, 7.16, 5.38], [8.86, 7.94, 1.5], [1.63, 6.46, 6.39], [8.81, 5.85, 2.69], [4.29, 8.19, 9.1], [3.29, 6.04, 0.05], [4.54, 2.3, 6.5], [6.8, 2.51, 6.49], [2.95, 1.17, 1.91], [5.43, 0.62, 1.8], [9.52, 3.26, 2.39], [2.69, 6.84, 2.54], [2.37, 8.25, 4.53], [8.92, 1.64, 6.96], [9.76, 0.35, 0.95], [5.55, 4.75, 5.97], [4.55, 3.06, 2.16], [0.79, 4.96, 2.86], [9.88, 5.7, 5.03], [3.86, 9.17, 2.56], [0.18, 0.73, 5.07], [1.05, 2.76, 0.86], [2.77, 4.36, 1.46], [4.34, 6.15, 7.46], [8.01, 8.53, 7.59], [7.3, 5.66, 4.41], [8.3, 7.64, 5.06], [8.42, 9.96, 5.52], [2.16, 2.17, 5.6], [9.76, 7.05, 7.16], [2.35, 1.71, 7.92], [7.1, 6.25, 1.11], [8.12, 6.28, 9.14], [0.1, 1.55, 8.95], [0.75, 6.49, 0.94], [7.95, 1.36, 2.4], [0.2, 8.55, 5.28], [6.57, 0.24, 7.0], [1.6, 0.47, 0.18], [4.2, 0.11, 7.68], [3.56, 6.15, 5.01], [10.07, 9.81, 7.34], [2.15, 2.86, 3.27], [3.79, 10.01, 0.19], [3.39, 8.11, 6.78], [5.77, 8.29, 7.42], [8.3, 0.25, 8.97], [8.44, 1.96, 4.56], [0.2, 7.38, 3.26], [9.22, 4.79, 0.59], [5.9, 0.16, 9.41], [4.66, 9.43, 5.15], [8.37, 3.68, 8.62], [1.99, 4.2, 9.35], [0.43, 1.29, 2.83], [1.84, 4.48, 5.15], [3.98, 3.7, 4.6], [0.07, 3.17, 4.57], [2.19, 9.49, 8.63], [5.31, 4.53, 0.41], [8.8, 2.37, 0.35]], "Fe": [[2.42, 8.21, 0.48], [5.94, 3.94, 8.29], [1.22, 9.23, 2.28], [6.39, 3.31, 4.3], [6.51, 2.32, 0.16], [7.59, 9.95, 0.91], [0.09, 5.64, 9.02], [3.22, 4.1, 7.15], [6.47, 0.67, 4.49], [7.32, 6.13, 6.95]], "Zr": [[3.83, 2.38, 9.84], [6.58, 8.46, 3.07], [0.38, 3.79, 7.11], [5.14, 5.56, 2.93], [10.05, 8.52, 9.58]]}}, "density": {"method": "The volume that VASP's r²SCAN gave after the learned potential's quench.", "known_error": "Against 31 measured amorphous metals it was 3% high on average, and its root-mean-square error in a change was 9%.", "g_per_cm3": 8.2}}